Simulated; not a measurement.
{"formula": "ThTcAl", "space_group": "Pnma", "property": "optical response and colour of a metal", "method": {"name": "r²SCAN", "program": "dft", "known_error": "In our tests on 21 metals, its reflectance near 633 nm missed the measured one by 4 percentage points in the median, but by 19 to 28 in copper, TiN and AuAl₂, and in an earlier test by 38 in VN."}, "notes": ["The spectrum is that of independent particles, without local fields or spin–orbit coupling. The free electrons' damping isn't calculated, but taken as 0.1 eV. The transitions between bands are smeared by 0.1 eV, and their lifetimes, which would smooth peaks and dips, are left out.", "A reflectance is a flat surface's at normal incidence, and the colour is that of its mirror reflection in daylight. They and ε are means over polarisations. The film is free-standing and has that mean ε, and the sunlight is AM1.5G. The sphere is far smaller than the wavelength, and a value for a range is a mean over photon energy.", "The lowest plasmon is taken as the first energy at which ε₁ rises through zero with an ε₂ under 2, or under 5 if that zero is sharp. The strongest peak of energy loss can lie far higher. Over 8 eV ε₁ often grazes zero, so the plasmon can be many eV wide, and another zero could have counted. Its energy hasn't been tested against measurement."], "values": {"unscreened_plasma_energy_of_free_electrons_eV": 2.3, "least_unscreened_plasma_energy_over_polarisations_eV": 1.88, "polarisation_of_plasmon_and_onset": "along c", "lowest_plasmon_eV": 15.92, "interband_onset_eV": null, "reflectance_percent": {"450 nm": 58, "550 nm": 55, "633 nm": 54, "650 nm": 54}, "permittivity_at_633_nm": {"ε1": 12, "ε2": 27}, "interband_ε2": {"0.5 eV": 57, "0.75 eV": 59, "1 eV": 42, "1.25 eV": 28, "1.5 eV": 23, "2 eV": 27, "3 eV": 22, "5 eV": 11}, "colour_CIELAB": {"L*": 79, "a*": 0, "b*": -3, "C*": 3}, "sunlight_absorbed_by_an_opaque_piece_percent": 43, "daylight_through_a_10_nm_film_percent": 15, "width_of_hyperbolic_range_eV": 0.0, "absorption_of_a_small_sphere_in_water_um2_per_um3": {"400 to 700 nm": 9.0, "700 to 1350 nm": 3.8}, "mean_interband_ε2_from_800_to_2500_nm": 42}, "structure": {"cell": {"a": 7.398, "b": 4.823, "c": 6.99}, "sites": [["Th", "4c", 0.0379, 0.25, 0.1979], ["Tc", "4c", 0.349, 0.25, 0.9703], ["Al", "4c", 0.1916, 0.25, 0.6279]], "relaxed_in": "r²SCAN", "starting_structure": "a calculated one from the Open Quantum Materials Database"}, "ground_state": {"method": "r²SCAN", "program": "dft", "energy_above_hull_meV_per_atom": 0, "magnetic_order": "none"}, "notes_on_the_results": {"notes": ["The free electrons' plasma energy is 2.30 eV (1.9 along a, 2.3 along b and 2.6 along c). The plasmon is given for light polarised along c, where the crystal conducts best. That polarisation's ε₁ first rises through zero at 0.23 eV, but with an ε₂ of 120 that is too damped to count as a plasmon. The lowest zero that is sharp, or has little loss, is the plasmon at 15.92 eV.", "Up to 8 eV, the mean ε₂ of the transitions between bands has local peaks of 58 at 0.7 eV and 29 at 2.5 eV. For light polarised along c, the ε₂ of the transitions between bands is already over 1 at 0.3 eV, the lowest energy that is looked at, so no onset is given. A clear window, in which it stays under 1 just above the plasmon, is looked for only where the plasmon lies under 5 eV.", "At 633 nm, depending on the polarisation, it reflects 52% along a, 55% along b and 56% along c, a contrast of 4 points.", "The absorption of a small sphere of it in water has no strong, clear peak between 0.5 and 5 eV, but rises to 48 μm² per μm³ by 5 eV. The sphere's plasmon needs ε₁ near −3.5 and a small ε₂.", "From 0.86 eV to 1.40 eV, ε₁ is negative for one polarisation and positive for another, and that is the widest of several such stretches. But to count as hyperbolic it has to be larger in size than ε₂ in both, and no such range is 0.05 eV wide. Within that stretch it comes nearest at 1.00 eV, where ε is 5.5 + 46i along a, 16 + 22i along b and −17 + 60i along c."]}, "run_times": {"this_property": ["r²SCAN single point with independent-particle optics (12 atoms, 250 k-points, 202 bands, k·p interpolation between the k-points): 1.9 min on 4 vCPUs (AMD EPYC)."]}}